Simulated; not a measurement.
{"formula": "CuTi2Se4", "space_group": "C2/m", "property": "Bader charges", "method": {"name": "r²SCAN, with Bader's analysis of the density", "program": "our DFT code", "known_error": "In our tests on over 100 crystals, our DFT code's and VASP's mean charges of an element differed by 0.01 e in the median, and by about 0.3 e at most, in perchlorates, where our DFT code's match a calculation with all the electrons."}, "notes": ["A Bader charge is not an oxidation state: in a salt it's usually smaller, and in an alloy it also counts how the atoms share the space.", "Our own script averages the atoms' charges, and gives any maximum of the density on a bond between two like atoms of a non-metal or metalloid to those atoms.", "Electrons between the atoms, as in an electride, count as an atom's unless the density has a maximum there.", "The remaining notes are on the crystal's structure and ground state.", "Without a U, r²SCAN can turn an insulating sulfide or selenide with moments into a metal, as r²SCAN did GaV₄S₈ in our tests, though most such metals had no gap in HSE06 either."], "caution": "The crystal's structure or ground state is in some doubt; see the notes after the results.", "structure": {"cell": {"a": 13.662, "b": 3.611, "c": 6.237, "beta": 116.99}, "sites": [["Cu", "2a", 0, 0, 0], ["Ti", "4i", 0.2499, 0, 0.2374], ["Se", "4i", 0.1227, 0, 0.7858], ["Se", "4i", 0.3736, 0, 0.704]], "relaxed_in": "r²SCAN", "starting_structure": "a calculated one from the Alexandria database"}, "values": {"mean_charges_e": {"Cu": 0.53, "Ti": 1.64, "Se": -0.95}, "mean_basin_volumes_Å3": {"Cu": 12.0, "Ti": 9.9, "Se": 26.3}}, "ground_state": {"method": "r²SCAN", "program": "our DFT code", "energy_above_hull_meV_per_atom": 41, "magnetic_order": "antiferromagnetic", "kind_of_order_is_decided_in_this_method": false}, "notes_on_the_results": {"notes": ["The remaining notes are on the crystal's structure and ground state.", "Another structure of this formula, one built by analogy with a form of CuTi₂S₄, in space group Fd-3m, lies 37 meV per atom below the crystal.", "The magnetic order is undecided, since the lowest states are too close to rank with confidence. DFT often gives a metal weak moments that the real one lacks, so this one's may not be real."]}, "run_times": {"this_property": ["Our DFT code, r²SCAN single point with Bader charges (14 atoms, 324 k-points, spin-polarised): 78 s on 16 vCPUs (AMD EPYC)."]}}